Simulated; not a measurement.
{"step": "PH3* → PH2* + H*", "face": "NiAl(100)", "about": "Part of a network of reactions for the thermal atomic layer deposition of NiAl on itself. The slab was cut from the crystal at rev-vdW-DF2's lattice (a = 2.881 Å), and is 8.6 Å thick, with its lowest 57% of atoms held and Al outermost. In rev-vdW-DF2 its surface energy is 26% above that of the lowest face that was tried, (110), at chemical potentials midway between those of the film's equilibria with its two neighbouring solids. In rev-vdW-DF2's tests of this slab with Cl, CO and an adatom, a finer k-mesh than the energies' moved an energy of adsorption by up to 0.02 eV (1.4%), a wider cell (where the site was the same) by 0.007 eV (0.4%), and more held layers by 0.03 eV (1.9%), where the percentages are of those energies' mean size.", "method": "Plane-wave PAW DFT in our DFT code. rev-vdW-DF2 made the structures and vibrations, from starts that learned potentials proposed, and r²SCAN+rVV10, optB88-vdW and RPBE are single points on those structures. optB88-vdW is close kin to rev-vdW-DF2, so their agreement shows little, and RPBE has no dispersion, so it binds large fragments too weakly. A star marks what is adsorbed. Each fragment is alone in its cell on a clean face, where a film that grows is crowded and rough. Energies are electronic, with no zero-point energy unless they say so. The slab is Al48Ni36, with its lowest 48 atoms held, in a cell of 1.00 nm² by 25 Å, with a dipole correction. Its k-mesh is 2×2 shifted for structures and 3×3 shifted for energies, which are extrapolated from a Gaussian smearing of 0.2 eV. Each energy had a search for lower electronic states. rev-vdW-DF2's also tested for a magnet, and the other methods have spin only where it found one. Wavenumbers are with the slab held still, so by the reduced mass the stretch of a bond to one of its atoms is too low, by up to about half where that atom is much the lighter. Reactants and products are each at their lowest found, and apart, from runs that aren't among those timed here. Free molecules and solids were relaxed in rev-vdW-DF2 too, in cells and meshes of their own, and each method has one cutoff for them and the slab. Atoms count as bonded within 1.22 times the sum of their covalent radii plus 0.1 Å, and hollows of different stacking aren't told apart.", "search": "The learned potential PET-MAD began 18 scans and 40 guesses with the bonds half made, and refined the lowest, which it also tried at 24 other places. Another learned potential climbed from 32 copies of the lowest tops. DFT tried 3 of the lowest paths, and a lower one may exist. Moves between sites and conformers are taken to be faster than the step. One calculator jumped between all these structures, which is the likely cause of any warning on its trajectory's energy.", "known_errors": ["Against 15 barriers of small molecules on Ru, Rh, Ir and NiAl, derived from measurements (three are those of functionals that match molecular beams, one of them RPBE), the mean absolute error was 0.41 eV (46% of the mean size) in rev-vdW-DF2, 0.50 (55%) in r²SCAN+rVV10, 0.35 (39%) in optB88-vdW and 0.16 (18%) in RPBE. On average rev-vdW-DF2 put the 7 from the gas 0.56 eV (77%) too low, the 5 splittings on the surface 0.29 eV (31%) too low and the 3 recombinations 0.28 eV (22%) too high. In rev-vdW-DF2, 29 differences between them of over 0.2 eV (0.87 on average) were 58% off, and 86% had the right sign. So rev-vdW-DF2 missed our pass mark (0.2 eV and 25%, with differences under 50% off and 85% right in sign). RPBE met it. Trends between faces are barely tested. No measured case had a halogen, a precursor or a large ligand, or was on Mo or a silicide.", "A random 162 steps were searched again on PET-MAD alone, about three times as hard and from another seed. In rev-vdW-DF2 its top was over 0.1 eV lower (about 14% of a typical barrier) in 24, and that much higher in 11. Only 10 of the lower ones were converged saddles that lead to the products, and those were at most 0.5 eV lower.", "As a test of the program alone, VASP made r²SCAN+rVV10 single points on the same structures for 1099 steps of smaller fragments without spin. Its barriers differed from our DFT code's by a mean 0.004 eV (0.6% of their mean size), and by at most 0.03."], "outcome": "The top is a saddle that was converged on DFT's forces, with a negative curvature along its mode. DFT relaxations from its two sides gave the structures before and after it. Those could stop at 0.05 eV/Å, so either may be a shelf and no true minimum.", "top_above_the_reactants_eV": {"rev-vdW-DF2": 0.35, "r²SCAN+rVV10": 0.41, "optB88-vdW": 0.37, "RPBE": 0.38, "range": "0.06 eV, 16% of their mean size (0.06 eV without RPBE)"}, "top_above_the_free_molecule_eV": {"rev-vdW-DF2": -0.54, "r²SCAN+rVV10": -0.56, "optB88-vdW": -0.52, "RPBE": -0.09, "range": "0.47 eV, 110% of their mean size (0.04 eV without RPBE)", "signs": "agree"}, "reaction_energy_eV": {"rev-vdW-DF2": -1.22, "r²SCAN+rVV10": -1.34, "optB88-vdW": -1.26, "RPBE": -1.14, "range": "0.20 eV, 16% of their mean size (0.12 eV without RPBE)", "signs": "agree"}, "rates": {"about": "By transition-state theory, at kT/h over the highest in free energy of the top and the two sides, with no tunnelling, diffusion or count of equivalent paths. Where two fragments meet, a constant is per site, and is to be multiplied by both coverages. The adsorbate's atoms vibrate harmonically on a rigid slab, with imaginary modes and those under 50 cm⁻¹ raised to that, which understates the entropy of what is loosely bound.", "°C": [200, 300, 400], "forward": {"rev-vdW-DF2_zero_point_change_to_the_top_eV": -0.1, "rev-vdW-DF2_prefactor_over_the_top_at_300_°C_per_s": "1.5e+12", "log10_rate_constant_per_s": {"rev-vdW-DF2": [9.5, 10.0, 10.4], "r²SCAN+rVV10": [8.9, 9.5, 9.9], "optB88-vdW": [9.3, 9.8, 10.2], "RPBE": [9.2, 9.7, 10.1], "range": [0.6, 0.5, 0.5], "range_without_RPBE": [0.6, 0.5, 0.5]}}, "backward": {"rev-vdW-DF2_zero_point_change_to_the_top_eV": -0.04, "rev-vdW-DF2_prefactor_over_the_top_at_300_°C_per_s": "1.4e+13", "log10_rate_constant_per_s": {"rev-vdW-DF2": [-3.2, -0.3, 1.7], "r²SCAN+rVV10": [-5.1, -1.9, 0.4], "optB88-vdW": [-3.8, -0.8, 1.3], "RPBE": [-2.7, 0.1, 2.1], "range": [2.4, 2.0, 1.7], "range_without_RPBE": [1.9, 1.6, 1.3]}}, "from_the_gas": {"about": "Of an ideal gas that is trapped at every collision, and then either leaves or takes this step, on 15 sites a nm².", "collisions_per_site_and_s_at_10_Pa": [14000.0, 13000.0, 12000.0], "log10_chance_per_collision": {"rev-vdW-DF2": [0.0, 0.0, 0.0], "r²SCAN+rVV10": [0.0, 0.0, 0.0], "optB88-vdW": [0.0, 0.0, 0.0], "RPBE": [-1.9, -2.0, -2.1], "range": [1.9, 2.0, 2.1], "range_without_RPBE": [0.0, 0.0, 0.0]}}}, "in_rev-vdW-DF2": {"apart": {"PH3*": "P to 1 Al", "H*": "H to 1 Al", "PH2*": "P to 2 Al"}, "along_the_path": {"before": {"eV_against_the_top_on_the_structures_mesh": -0.39, "parting_P1–H4_Å": 1.42, "bonded": "P to 1 Al"}, "top": {"eV_against_the_top_on_the_structures_mesh": 0.0, "parting_P1–H4_Å": 1.56, "bonded": "P to 1 Al"}, "after": {"eV_against_the_top_on_the_structures_mesh": -1.48, "parting_P1–H4_Å": 3.29, "bonded": "P to 2 Al; H to 1 Al"}}, "at_the_top": {"bonds_to_the_slab_Å": {"P1–Al(s)": [2.37]}, "own_bonds_Å": {"P1–H2": 1.43, "P1–H3": 1.44, "P1–H4": 1.56}, "bader_charge_e": -0.6, "bader_charges_e": {"P1": 0.55, "H2": -0.46, "H3": -0.42, "H4": -0.28}, "work_function_eV": {"clean": 4.22, "with_it": 4.09}, "largest_move_of_a_slab_atom_Å": 0.11, "wavenumbers_cm-1": "782i 65 123 264 363 438 497 879 1116 1377 2152 2278", "structure_Å": "P1 0.00 0.00 2.24; H2 1.10 -0.40 3.06; H3 -1.04 -0.51 3.10; H4 0.62 1.40 1.94; Al(s) 0.16 -0.72 -0.01"}}, "notes": ["No barrier was sought between the gas and its adsorbed state."], "run_times": ["a search for a fragment's poses with the learned potential PET-MAD (88 atoms): 89 s on 16 vCPUs (AMD EPYC).", "a search for a step's saddles with the learned potential PET-MAD (88 atoms): 865 s on 16 vCPUs (AMD EPYC).", "rev-vdW-DF2 search for a saddle and its ends in our DFT code, with the learned potential PET-MAD choosing the steps, 2 runs (88 atoms): 341 to 441 s each on 16 vCPUs (AMD EPYC, Intel Xeon).", "rev-vdW-DF2 relaxation of a slab in our DFT code (84 atoms): 53 s on 16 vCPUs (Intel Xeon).", "rev-vdW-DF2 single point on a slab in our DFT code, with a search for lower electronic states, 3 runs (84 to 88 atoms): 25 to 516 s each on 16 vCPUs (AMD EPYC, Intel Xeon).", "r²SCAN+rVV10 single point on a slab in our DFT code, with a search for lower electronic states, 2 runs (84 to 88 atoms): 214 to 282 s each on 16 vCPUs (Intel Xeon).", "optB88-vdW single point on a slab in our DFT code, with a search for lower electronic states, 2 runs (84 to 88 atoms): 37 to 65 s each on 16 vCPUs (AMD EPYC, Intel Xeon).", "RPBE single point on a slab in our DFT code, with a search for lower electronic states, 2 runs (84 to 88 atoms): 44 to 58 s each on 16 vCPUs (Intel Xeon).", "searches for saddles and their ends with a learned potential, and not DFT (88 atoms): 14 s on one shared H100.", "rev-vdW-DF2 force constants of an adsorbate by finite differences in our DFT code (88 atoms): 308 s on 16 vCPUs (AMD EPYC)."]}